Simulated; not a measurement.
{"formula": "V2NiCu", "space_group": "P4/mmm", "property": "orbital make-up of the electronic states", "method": {"name": "r²SCAN, with Löwdin's projections of the states", "program": "our DFT code", "known_error": "In our tests on 61 crystals, our DFT code and VASP agreed within 0.05 eV on a centre and 1 point on a share nine times in ten, but another choice of orbitals often changes a share by 10 to 60% of itself, and typically moves a centre by 0.1 eV, or by 0.3 for an early metal's d and 0.7 for a metal's p."}, "notes": ["Our DFT code projects the states on free atoms' orbitals, made orthogonal by Löwdin's method, and our own script averages over energy, so counts and shares are approximate.", "A shell's centre is the mean energy of the middle 80% of its filled states, over all its element's atoms, and its marks are the means around their 10% and 90% points. Its count includes its share of the bonds, so a formally empty shell has one too.", "Energies are from the Fermi level, and states are counted down to −12 eV, or −17 for V 3d. A shell may have gaps between its marks, so its centre is a mean and needn't be a level. Weight in a distant band can pull a mark far out, and the centre too.", "Densities of states are of both spins, and are converged to about 5%, except beside narrow peaks and in dips. Those at the Fermi level are averaged over about 0.1 eV, so beside a steep edge they take in its tail.", "The rest of the states lies in shells that aren't named, such as most elements' outer s, or in no orbital, as between the atoms. Most metals' empty p shells aren't projected on, so their neighbours' counts and shares take in part of that weight.", "The remaining notes are on the crystal's structure and ground state.", "r²SCAN can give a metal moments that are too large, or that the real one lacks, and can choose the wrong order."], "values": {"filled_shells": {"V 3d": {"electrons_per_atom": 4.0, "centre_eV": -1.82, "lower_mark_eV": -4.3, "upper_mark_eV": -0.4}, "Ni 3d": {"electrons_per_atom": 8.8, "centre_eV": -2.42, "lower_mark_eV": -3.8, "upper_mark_eV": -0.9}, "Cu 3d": {"electrons_per_atom": 9.7, "centre_eV": -3.59, "lower_mark_eV": -4.6, "upper_mark_eV": -2.4}}, "states_at_the_fermi_level_per_eV_per_atom": 0.83, "mean_states_per_eV_per_atom_in_ranges_from_the_fermi_level": {"−1.5 to 0 eV": 1.17, "−0.3 to 0 eV": 0.8, "0 to 0.3 eV": 0.91, "0 to 1.5 eV": 0.77}, "shares_at_the_fermi_level_percent": {"V 3d": 67, "Ni 3d": 16, "Cu 3d": 6, "the rest": 11}, "states_at_the_fermi_level_per_eV_per_atom_of_its_element": {"V 3d": 1.11, "Ni 3d": 0.54, "Cu 3d": 0.2}}, "structure": {"cell": {"a": 2.531, "c": 7.558}, "sites": [["V", "2g", 0, 0, 0.2417], ["Ni", "1c", 0.5, 0.5, 0], ["Cu", "1d", 0.5, 0.5, 0.5]], "relaxed_in": "r²SCAN", "starting_structure": "a calculated one from the Alexandria database"}, "ground_state": {"method": "r²SCAN", "program": "our DFT code", "energy_above_hull_meV_per_atom": 95, "magnetic_order": "antiferromagnetic"}, "notes_on_the_results": {"notes": ["Within 1.5 eV of the Fermi level the density of states, per eV and atom and averaged over about 0.1 eV, is highest (1.57) at −1.20 eV. Within 1.5 eV of the Fermi level it is lowest (0.48) at +0.95 eV."]}, "run_times": {"this_property": ["Our DFT code, r²SCAN single point with density of states (8 atoms, 500 k-points, 2,916-point k-mesh for the density of states, spin-polarised): 49 s on 16 vCPUs (Intel Xeon)."]}}